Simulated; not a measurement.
{"formula": "KBaYSi2O7", "space_group": "P2_1/c", "property": "point defect", "of": {"defect": "Ba vacancy"}, "method": {"name": "r²SCAN supercell at one k-point, searched from several starting structures in PBEsol, corrected for its size, and set against HSE06's band edges", "program": "VASP 6.6.1, with our DFT code for the band edges and the permittivity, and pydefect 0.10.1 for the correction", "known_error": "This sort of defect wasn't checked systematically, but donors' levels deeper than 0.1 eV were 0.4 eV from measured ones on average, and anion vacancies' 0.6 eV, and localised holes were up to 0.8 eV too deep; formation energies were 0.5 eV off for Schottky and Frenkel pairs, nearly all in halides, and a like calculation of neutral oxygen vacancies was 0.8 eV off."}, "notes": ["Charges from +2 to −2 were calculated, in a supercell of 96 atoms whose images lie 11.3 Å apart. There, at one mean-value k-point, away from Γ, VASP relaxed 52 defect structures with PBEsol, and then, with r²SCAN, the best at each charge that the defect held. A relaxation stops, often at its first step in the second functional, once it is predicted to gain under 4 meV more in the first or 8 meV in the second, and that gain is counted. One that runs out of steps may have up to 50 meV left. The size correction (after Kumagai and Oba) uses a static permittivity of 9.0 to 11.9 by axis.", "The remaining notes are on the crystal's structure and ground state.", "The gap in r²SCAN is typically 20 to 30% too narrow, by our tests."], "caution": "Some of these results are doubtful; see the notes after them.", "values": {"host_band_gap_eV": 6.49, "stable_charges": [1, -1, -2], "further_charges_may_be_stable": true, "transition_levels": [{"charges": "+1/-1", "above_valence_band_eV": null, "below_conduction_band_eV": null}, {"charges": "-1/-2", "above_valence_band_eV": 1.72, "below_conduction_band_eV": 4.77, "kind": "hole localised at the defect"}], "formation_energy_with_fermi_level_at_valence_band_top_eV": {"+2": 4.89, "+1": 4.37, "0": 4.5, "-1": 4.58, "-2": 6.29}, "formation_energy_with_fermi_level_in_mid_gap_eV": -0.19, "growth_for_these_energies": {"favours_the_defect": "most", "chemical_potentials_from_elements_at_0_K_eV": {"Ba": -6.19}, "in_equilibrium_with": ["O₂ gas at 1000 K and 1 bar", "solid BaY₂Si₃O₁₀ from the Materials Project", "solid K₃YSi₂O₇ (structure by analogy)", "solid K₃YSi₆O₁₅ (structure by analogy)"]}, "opposite_growth": {"chemical_potentials_from_elements_at_0_K_eV": {"Ba": -1.36}, "in_equilibrium_with": ["solid Ba₂SiO₄ from the Materials Project", "solid K₃YSi₂O₇ (structure by analogy)", "solid BaSi₂ from the Materials Project", "solid Y₂O₃ from the Materials Project"], "adds_to_formation_energy_eV": 4.83}, "unpaired_electrons": {"+1": 1, "-1": 1, "-2": 0}, "capture_of_a_carrier": {"charge_before": -1, "captures": "electron", "zero_phonon_line_eV": 4.77, "relaxation_energy_eV": 1.4, "mean_phonon_energy_meV": 66, "huang_rhys_factor": 21.2, "classical_barrier_to_nonradiative_capture_eV": 2.04, "emission_peak_if_radiative_eV": 3.37, "emission_width_at_300_K_eV": 0.77}}, "structure": {"cell": {"a": 9.78, "b": 5.729, "c": 14.237, "beta": 117.01}, "sites": [["K", "4e", 0.0041, 0.2347, 0.1351], ["Ba", "4e", 0.4648, 0.2309, 0.328], ["Y", "4e", 0.2612, 0.2406, 0.5218], ["Si", "4e", 0.171, 0.7447, 0.1464], ["Si", "4e", 0.3265, 0.7287, 0.3786], ["O", "4e", 0.0088, 0.2404, 0.4361], ["O", "4e", 0.1777, 0.7029, 0.7638], ["O", "4e", 0.2577, 0.0013, 0.6513], ["O", "4e", 0.2639, 0.5395, 0.6271], ["O", "4e", 0.2998, 0.0347, 0.9083], ["O", "4e", 0.3239, 0.5807, 0.9612], ["O", "4e", 0.4798, 0.7431, 0.3613]], "relaxed_in": "r²SCAN", "starting_structure": "a measured one from the Crystallography Open Database"}, "ground_state": {"method": "r²SCAN", "program": "our DFT code", "energy_above_hull_meV_per_atom": 0, "magnetic_order": "none"}, "notes_on_the_results": {"notes": ["Aligned by the mean electrostatic potential, HSE06's valence-band top lies 0.79 eV below r²SCAN's, and its conduction-band bottom 0.22 eV above r²SCAN's, whose gap is 5.47 eV with the supercell's settings. Unless it is said below, a deep level stays put while those edges move, so its depth changes by that edge's shift.", "The level (+1/−1) isn't settled, since if the localised hole comes out too deep, it comes out too near the valence band. The crossing (+1/−2) doesn't depend on that, and lies 0.64 eV above the valence-band top. At the level (−1/−2) the hole is localised on a single O (one with 1 Ba, 1 K, 1 Si and 1 Y neighbours). Its energy is taken from the orbital that it empties, in the distorted cell with that orbital filled, since r²SCAN would spread it out, and moves with the valence-band top from r²SCAN to HSE06.", "At a charge of −2, its 9 nearest O (at first 2.72 to 3.06 Å away) move about 0.15 Å outwards. At a charge of +1, with one unpaired electron and 86% of the atoms' spin on two O, one O atom nearby moves 1.3 Å, and then has 1 O at 1.36 Å, while one other O atom moves 0.7 Å towards the site. At a charge of −1 the defect has the localised hole. 67% of its orbital is on one O, with 22% on another O nearby. The first O's bond to Si, of 1.61 Å, lengthens by 0.04 Å, its bond to Y, of 2.20 Å, lengthens by 0.16 Å, its bond to Ba, of 2.89 Å, lengthens by 0.51 Å, and its bond to K, of 2.91 Å, lengthens by 0.12 Å. The O moves 0.36 Å relative to those neighbours.", "At a charge of 0 it or the atoms near it can rearrange, but the best such structure that was found misses being stable by 0.03 eV where it comes nearest: one O atom nearby moves 1.2 Å, and then has 1 O at 1.51 Å and 1 Si at 1.77 Å, while 2 other O atoms move 0.7 to 0.9 Å.", "At a charge of −1 the defect can capture an electron from the conduction-band bottom, which frees 4.77 eV. The atoms then move, by 4.1 amu^½ Å in mass-weighted distance, and give 1.40 eV to phonons, so the emission peaks at 3.37 eV. Of that relaxation, 0.39 eV is the correction for the cell's size, mostly for the ions' polarisation beyond it. The motion and its forces are only those within the cell. By the forces that set off that motion, the phonons' mean energy is 66 meV, and so the Huang–Rhys factor is 21. That makes the band 0.71 eV wide at half its height in the cold, and 0.77 eV at 300 K. The two states' parabolas cross 2.0 eV up, which is the classical barrier to capture without light. Any error in HSE06's gap passes into these energies. Stiff modes rule the phonons' mean energy, so the Huang–Rhys factor is a lower bound. In our tests in GaN, this method's emission peaks were 0.15 to 0.9 eV too low.", "At a charge of +2 and 0 at least one starting structure didn't settle, or rearranged the whole cell, and is left out. At a charge of 0 or above, the vacancy's holes can bond the anions around it in many ways. So further starting structures brought those anions together, or moved one towards the empty site. The most promising new structures, if any, were also relaxed in r²SCAN, and count where it finds them clearly lower. A still lower one isn't ruled out.", "By this method a hole also traps itself in the perfect crystal, by 0.70 eV, so no more than the rest of its depth binds it to the defect.", "These numbers aren't settled, and are only for information. Counted from the valence-band top, the runs put the level (+1/−1) at 0.10 eV.", "O₂ is taken as no richer than at 1000 K and 1 bar, and all else is at 0 K. With the Fermi level less than 3.34 eV below the conduction-band bottom its energy is below zero, so it would form until it had pushed the Fermi level back.", "Only the nearest neighbours are listed, so longer bonds may be left out. HSE06 often makes so wide a gap too narrow, by a few tenths of an eV or, in the widest, by over 2 eV, so levels may lie further from one edge or both than is given, and one just inside the true gap may be missed. The edges' error also passes into the formation energies of charged states, and of those with a shallow or localised carrier."]}, "run_times": {"this_property": ["Our DFT code, r²SCAN single point (48 atoms, 18 k-points): 10 s on 16 vCPUs (AMD EPYC).", "Our DFT code, HSE06 single point (48 atoms, 8 k-points): 2.5 min on 32 vCPUs (AMD EPYC).", "Our DFT code, r²SCAN single point with band energies (48 atoms, 30 k-points, bands at 4 k-points): 16 s on 16 vCPUs (AMD EPYC).", "Our DFT code, r²SCAN DFPT Γ-point phonons, permittivity and Born charges with their ground state (48 atoms, 18 k-points, further k-points of its own for the field's response): 2.6 min on 16 vCPUs (AMD EPYC).", "pydefect, finite-size charge corrections, 36 runs: 2 to 4 s each on 4 vCPUs, summing to 89 s.", "Its runs, timed or not, include those on the perfect crystal, and any on an element, but not those behind its hull of competing phases."]}}